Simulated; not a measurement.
{"formula": "Cu2FeSbO6", "space_group": "P1", "property": "orbital make-up of the electronic states", "method": {"name": "r²SCAN+U (U = 3 eV on Cu and 2.5 eV on Fe), with Löwdin's projections of the states", "program": "our DFT code", "known_error": "In our tests on eleven compounds of Cr to Ni, VASP's U, which acts on other orbitals than our DFT code's, gave the d states 1 to 9 points more of the valence edge, in one made the lowest empty state another band's, and moved the d states' centre up by up to 0.4 eV and the anion's p down by up to 0.6 in the five where those were compared, while another choice of orbitals often changes a share by 10 to 60% of itself."}, "notes": ["Our DFT code projects the states on free atoms' orbitals, made orthogonal by Löwdin's method, and our own script averages over energy, so counts and shares are approximate.", "A shell's centre is the mean energy of the middle 80% of its filled states, over all its element's atoms, and its marks are the means around their 10% and 90% points. Its count includes its share of the bonds, so a formally empty shell has one too.", "What a shell has below the lowest energy that is counted, as in the 2s bands of N, O and F, is left out, so its count can be short.", "Energies are from the valence-band top, and states are counted down to −12 eV, or −17 for Sb 5s. A shell may have gaps between its marks, so its centre is a mean and needn't be a level. Weight in a distant band can pull a mark far out, and the centre too.", "The U lowers the filled states of the shell that it acts on and raises the empty ones, so these figures depend on its size.", "The shares of the highest filled and the lowest empty state are means over any states that are degenerate with them. Those within 0.3 eV can differ, since a flatter band nearby can outweigh that state.", "The rest of the states lies in shells that aren't named, such as most elements' outer s, or in no orbital, as between the atoms. Most metals' empty p shells aren't projected on, so their neighbours' counts and shares take in part of that weight.", "These states are calculated without spin–orbit coupling, which would split Sb 5p.", "The remaining notes are on the crystal's structure and ground state.", "In our tests on ten oxides and oxychlorides of divalent Cu, the gap in r²SCAN with a U missed measured ones by 0.4 eV on average, and was from 1.0 too narrow to 0.4 too wide.", "r²SCAN+U can choose the wrong magnetic order, or give one to a crystal that really has none.", "Where Cu is beyond divalent, the gap and the moments can be false: r²SCAN with a U gave both to LaCuO₃, whose films are paramagnetic metals (Wang et al., arXiv:2504.07369, 2025).", "With a U, an order of the d orbitals can distort a crystal far more than it really does."], "caution": "The crystal's structure or ground state is in some doubt; see the notes after the results.", "values": {"filled_shells": {"Cu 3d": {"electrons_per_atom": 9.2, "centre_eV": -3.46, "lower_mark_eV": -5.7, "upper_mark_eV": -1.3}, "Fe 3d": {"electrons_per_atom": 5.6, "centre_eV": -6.19, "lower_mark_eV": -7.4, "upper_mark_eV": -2.3}, "Sb 5s": {"electrons_per_atom": 0.7, "centre_eV": -8.6, "lower_mark_eV": -9.2, "upper_mark_eV": -4.6}, "Sb 5p": {"electrons_per_atom": 1.1, "centre_eV": -5.36, "lower_mark_eV": -7.1, "upper_mark_eV": -2.6}, "O 2p": {"electrons_per_atom": 5.1, "centre_eV": -3.24, "lower_mark_eV": -6.5, "upper_mark_eV": -0.8}}, "shares_within_0.3_eV_of_the_valence_band_top_percent": {"O 2p": 62, "Cu 3d": 33, "Fe 3d": 2, "the rest": 2}, "shares_within_0.3_eV_of_the_conduction_band_bottom_percent": {"Cu 3d": 62, "O 2p": 24, "Fe 3d": 9, "Sb 5p": 1, "Sb 5s": 1, "the rest": 4}, "shares_of_the_highest_filled_state_percent": {"O 2p": 65, "Cu 3d": 32, "Fe 3d": 1, "the rest": 2}, "shares_of_the_lowest_empty_state_percent": {"Cu 3d": 67, "O 2p": 23, "Fe 3d": 4, "Sb 5p": 1, "the rest": 5}}, "structure": {"cell": {"a": 5.099, "b": 5.175, "c": 5.405, "alpha": 64.25, "beta": 62.3, "gamma": 60.76}, "sites": [["Cu", "1a", 0, 0, 0], ["Cu", "1a", 0.492, 0.4913, 0.5184], ["Fe", "1a", 0.2102, 0.2057, 0.3814], ["Sb", "1a", 0.6994, 0.6981, 0.9014], ["O", "1a", 0.0824, 0.8079, 0.6915], ["O", "1a", 0.3255, 0.5752, 0.2107], ["O", "1a", 0.4021, 0.0654, 0.7125], ["O", "1a", 0.6008, 0.9377, 0.1664], ["O", "1a", 0.7953, 0.4406, 0.6704], ["O", "1a", 0.9174, 0.3169, 0.1789]], "relaxed_in": "r²SCAN+U (U = 3 eV on Cu and 2.5 eV on Fe)", "starting_structure": "a calculated one from the Alexandria database"}, "ground_state": {"method": "r²SCAN+U", "program": "our DFT code", "energy_above_hull_meV_per_atom": 73, "magnetic_order": "antiferromagnetic"}, "notes_on_the_results": {"notes": ["The remaining notes are on the crystal's structure and ground state.", "The crystal's relaxation began in space group R3 with 10 atoms in the primitive cell, and didn't keep that symmetry.", "The electrons with a U may settle in several states, and this is the lowest that a search found in this cell."]}, "run_times": {"this_property": ["Our DFT code, r²SCAN+U single point with density of states (20 atoms, 108 k-points, 1,014-point k-mesh for the density of states, spin-polarised): 7.5 min on 16 vCPUs (AMD EPYC)."]}}